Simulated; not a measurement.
{"formula": "Hf2ZrGa4", "space_group": "I4/mmm", "property": "optical response and colour of a metal", "method": {"name": "r²SCAN", "program": "dft", "known_error": "In our tests on 21 metals, its reflectance near 633 nm missed the measured one by 4 percentage points in the median, but by 19 to 28 in copper, TiN and AuAl₂, and in an earlier test by 38 in VN."}, "notes": ["The spectrum is that of independent particles, without local fields or spin–orbit coupling. The free electrons' damping isn't calculated, but taken as 0.1 eV. The transitions between bands are smeared by 0.1 eV, and their lifetimes, which would smooth peaks and dips, are left out.", "A reflectance is a flat surface's at normal incidence, and the colour is that of its mirror reflection in daylight. They and ε are means over polarisations. The film is free-standing and has that mean ε, and the sunlight is AM1.5G. The sphere is far smaller than the wavelength, and a value for a range is a mean over photon energy.", "The lowest plasmon is taken as the first energy at which ε₁ rises through zero with an ε₂ under 2, or under 5 if that zero is sharp. The strongest peak of energy loss can lie far higher. Over 8 eV ε₁ often grazes zero, so the plasmon can be many eV wide, and another zero could have counted. Its energy hasn't been tested against measurement."], "structure": {"cell": {"a": 6.63, "c": 5.834}, "sites": [["Hf", "4d", 0, 0.5, 0.25], ["Zr", "2a", 0, 0, 0], ["Ga", "8h", 0.3065, 0.3065, 0]], "relaxed_in": "r²SCAN", "starting_structure": "a calculated one from the Alexandria database"}, "values": {"unscreened_plasma_energy_of_free_electrons_eV": 4.3, "least_unscreened_plasma_energy_over_polarisations_eV": 3.79, "polarisation_of_plasmon_and_onset": "along c", "lowest_plasmon_eV": 16.4, "interband_onset_eV": null, "reflectance_percent": {"450 nm": 51, "550 nm": 47, "633 nm": 50, "650 nm": 50}, "permittivity_at_633_nm": {"ε1": 8.4, "ε2": 21}, "interband_ε2": {"0.5 eV": 36, "0.75 eV": 16, "1 eV": 15, "1.25 eV": 18, "1.5 eV": 16, "2 eV": 21, "3 eV": 18, "5 eV": 10}, "colour_CIELAB": {"L*": 75, "a*": 3, "b*": -2, "C*": 4}, "sunlight_absorbed_by_an_opaque_piece_percent": 48, "daylight_through_a_10_nm_film_percent": 24, "width_of_hyperbolic_range_eV": 0.0, "absorption_of_a_small_sphere_in_water_um2_per_um3": {"400 to 700 nm": 11, "700 to 1350 nm": 6.1}, "mean_interband_ε2_from_800_to_2500_nm": 19}, "ground_state": {"method": "r²SCAN", "program": "dft", "energy_above_hull_meV_per_atom": 108, "magnetic_order": "none"}, "notes_on_the_results": {"notes": ["The free electrons' plasma energy is 4.30 eV (3.8 across c and 5.2 along c). The plasmon is given for light polarised along c, where the crystal conducts best. That polarisation's ε₁ first rises through zero at 1.11 eV, but with an ε₂ of 14 that is too damped to count as a plasmon. The lowest zero that is sharp, or has little loss, is the plasmon at 16.40 eV.", "Up to 8 eV, the mean ε₂ of the transitions between bands has a local peak of 21 at 2.8 eV. For light polarised along c, the ε₂ of the transitions between bands is already over 1 at 0.3 eV, the lowest energy that is looked at, so no onset is given. A clear window, in which it stays under 1 just above the plasmon, is looked for only where the plasmon lies under 5 eV.", "At 633 nm, depending on the polarisation, it reflects 49% across c and 51% along c, a contrast of 2 points.", "The absorption of a small sphere of it in water has no strong, clear peak between 0.5 and 5 eV, but rises to 50 μm² per μm³ by 5 eV. The sphere's plasmon needs ε₁ near −3.5 and a small ε₂.", "From 3.28 eV to 4.31 eV, ε₁ is negative for one polarisation and positive for another, and that is the widest of several such stretches. But to count as hyperbolic it has to be larger in size than ε₂ in both, and no such range is 0.05 eV wide. Within that stretch it comes nearest at 3.89 eV, where ε is 3.5 + 13i across c and −4.3 + 15i along c."]}, "run_times": {"this_property": ["r²SCAN single point with independent-particle optics (7 atoms, 8×8×8 k-mesh, 112 bands, k·p interpolation between the k-points): 57 s on 4 vCPUs (Intel Xeon)."]}}